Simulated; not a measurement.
{"formula": "Ba2TiOF6", "space_group": "Cc", "property": "relaxed structure and formation energy", "method": {"name": "r²SCAN", "program": "dft", "known_error": "On oxides and halides in our tests, it missed measured formation enthalpies by 0.07 eV per atom and volumes by 1% on average. Its competing phases and elements may have used one too. Put on one zero, their energies agreed within 0.13 meV per atom in nine of ten, but about one magnetic run in fifty ended in another state."}, "notes": ["A learned potential took the relaxation's first steps, and DFT finished it. No distortion of lower symmetry was looked for, except any that an order of spins or orbitals brings, so the crystal may be unstable against one.", "The hull is built from a list of measured and predicted phases of these elements, in the same method. Most of those were relaxed by a learned potential and then loosely by DFT, which in a few left the potential's cell as it was.", "In our tests the cohesive energies of 22 transition metals missed by 0.4 eV per atom on average, and a compound carries its elements' errors in proportion.", "A label such as Ba1 counts that element's sites, in the structure's order.", "The formation energy is relative to bcc Ba, ω-Ti (lower in r²SCAN than its usual form), O₂ molecules and F₂ molecules.", "Our list of phases has no other structure of this formula, so none was compared.", "In a wide-gap oxide of Ti, V, Nb, Ta, Mo or W, the gap in r²SCAN is typically 0 to 15% below the measured edge of absorption, by our tests."], "structure": {"cell": {"a": 11.411, "b": 9.306, "c": 7.224, "beta": 126.73}, "sites": [["Ba", "4a", 0, 0.1203, 0], ["Ba", "4a", 0.2027, 0.3265, 0.655], ["Ti", "4a", 0.3767, 0.0063, 0.569], ["O", "4a", 0.3723, 0.0632, 0.7934], ["F", "4a", 0.0018, 0.1456, 0.3719], ["F", "4a", 0.0584, 0.4053, 0.1771], ["F", "4a", 0.1872, 0.0863, 0.8903], ["F", "4a", 0.2814, 0.1823, 0.3906], ["F", "4a", 0.3165, 0.4585, 0.0477], ["F", "4a", 0.4769, 0.1687, 0.209]], "relaxed_in": "r²SCAN", "before_relaxation": {"source": "a measured one from the Crystallography Open Database", "space_group": "Cc", "cell": {"a": 11.446, "b": 9.304, "c": 7.252, "beta": 126.67}, "sites": [["Ba", "4a", 0, 0.1221, 0], ["Ba", "4a", 0.2016, 0.3285, 0.6567], ["Ti", "4a", 0.3753, 0.0065, 0.5711], ["O", "4a", 0.3695, 0.0641, 0.7914], ["F", "4a", 0.0021, 0.1461, 0.3736], ["F", "4a", 0.0571, 0.4059, 0.178], ["F", "4a", 0.1883, 0.087, 0.8919], ["F", "4a", 0.2813, 0.1814, 0.3934], ["F", "4a", 0.3158, 0.4582, 0.0482], ["F", "4a", 0.4741, 0.1689, 0.2058]]}}, "values": {"formation_energy_eV_per_atom": -3.987, "energy_above_hull_meV_per_atom": 7, "cohesive_energy_eV_per_atom": 5.67, "band_gap_eV": 4.45, "gap_is_direct": true, "least_direct_gap_eV": 4.45, "density_g_per_cm3": 4.89, "volume_Å3_per_atom": 15.37, "magnetic_order": "none", "dimensions_of_bonding": 3, "is_polar": true, "nearest_neighbours_Å": {"Ti–O": 1.73, "Ti–F": 1.9, "Ba–F": 2.58}, "neighbours": {"Ba1": "10 F at 2.65 to 3.00 Å", "Ba2": "9 F at 2.58 to 3.05 Å and 1 O at 2.90 Å [1 more O at 3.21 Å]", "Ti": "2 O at 1.73 and 2.07 Å and 4 F at 1.90 to 1.96 Å [TiO₂F₄ octahedron, uneven bonds, angles 81 to 97°]", "O": "2 Ti at 1.73 and 2.07 Å (144° apart) and 1 Ba at 2.90 Å", "F1": "4 Ba at 2.58 to 2.79 Å", "F2, F3 and F4": "1 Ti at 1.91 to 1.96 Å and 3 Ba at 2.71 to 3.05 Å", "F5": "4 Ba at 2.62 to 2.76 Å", "F6": "1 Ti at 1.90 Å and 2 Ba at 2.77 and 2.83 Å"}, "shortest_distances_of_other_pairs_Å": {"Ti–Ti": 3.61, "Ba–Ti": 3.78, "Ba–Ba": 3.88}, "lowest_mixture_of_other_formulas": [{"formula": "BaTiOF4", "space_group": "Pbcm", "share_of_atoms": 0.7, "formation_energy_eV_per_atom": -3.912, "structure_is_from": "the Materials Project"}, {"formula": "BaF2", "space_group": "Fm-3m", "share_of_atoms": 0.3, "formation_energy_eV_per_atom": -4.183, "structure_is_from": "the Materials Project"}], "energy_above_that_mixture_meV_per_atom": 7}, "measured": ["Measured at an unlisted temperature: a = 11.446 Å, b = 9.304 Å, c = 7.252 Å and β = 126.67° (Crosnier and Fourquet, Journal of Solid State Chemistry, 1992; COD 1000341). The relaxed volume is 0.8% smaller. In the measured cell, the relaxed fractional coordinates put every atom within 0.03 Å of its measured place.", "Measured: volume 15.49 Å³/atom (diffraction)."], "notes_on_the_results": {"notes": ["Through its 10 F, Ba1 shares faces with 5 Ba, edges with 2 Ba and 2 Ti, and corners with 4 Ba and 2 Ti. Through its 1 O and 9 F, Ba2 shares faces with 3 Ba, edges with 4 Ba and 3 Ti, and corners with 4 Ba and 1 Ti. Through its 2 O and 4 F, Ti shares edges with 5 Ba, and corners with 3 Ba and 2 Ti (Ti–O–Ti 144°).", "The relaxed crystal is itself among the listed phases, one from the Materials Project, and the Materials Project or the COD lists a sample in its space group.", "No moments survive from a start with parallel spins.", "The band gap is direct, at Γ. The valence bands are as high at the zone-boundary point k = (0, 1, 0), to within 0.01 eV. Here k is in the reciprocal axes of the conventional cell."]}, "run_times": {"relaxation_and_ground_state": ["r²SCAN single point (20 atoms, 32 k-points, spin-polarised): 28 s on 4 vCPUs (AMD EPYC).", "r²SCAN single point (20 atoms, 5×5×5 k-mesh): 10 s on 16 vCPUs (AMD EPYC).", "r²SCAN relaxation (20 atoms, 32 k-points, 5 steps): 10 s on 16 vCPUs (AMD EPYC).", "r²SCAN single point with band energies (20 atoms, 32 k-points, bands at 76 k-points): 23 s on 16 vCPUs (AMD EPYC).", "r²SCAN single point with band energies (20 atoms, 32 k-points, bands at 18 k-points): 21 s on 4 vCPUs (AMD EPYC).", "Together these used 15 vCPU-minutes."]}}